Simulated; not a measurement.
{"formula": "Pb3Ga3SbSi2O14", "space_group": "P321", "property": "dielectric response", "method": {"name": "r²SCAN perturbation theory, at 0 K", "program": "dft", "known_error": "In our tests of r²SCAN on salts of Pb or Bi, without spin–orbit coupling, no electronic permittivity under 10 was compared with a measurement."}, "notes": ["The indices and the reflectance, at normal incidence, hold well below the gap and above the vibrations, and the polarisability is by Clausius and Mossotti's relation. A single permittivity is a mean over directions, and the single index and the reflectance follow from the mean electronic permittivity. The principal indices are listed lowest first, and the birefringence is their spread.", "Tensors have x along a and y in the plane of a and b, and a Born tensor is that of the atom at its site's listed position, with a row for each direction of the field. An element's sites are numbered in the structure's order.", "The listed frequencies are harmonic, at Γ and transverse, with each degenerate set given once, and a negative one is imaginary. Stability away from Γ wasn't calculated.", "The remaining notes are on the crystal's structure and ground state.", "The gap in r²SCAN is typically 20 to 30% too narrow, by our tests.", "With spin–orbit coupling a gap in r²SCAN is usually too narrow, so it needn't be nearer the real one than the gap without."], "caution": "Some of these results are doubtful; see the notes after them.", "values": {"static_permittivity": null, "electronic_permittivity": 3.93, "ionic_permittivity": null, "refractive_index": 1.98, "principal_refractive_indices": [1.973, 1.989, 1.989], "birefringence": 0.016, "reflectance_below_the_gap": 0.109, "electronic_polarisability_Å3_per_formula_unit": 36.4, "static_permittivity_tensor": null, "electronic_permittivity_tensor": [[3.95, 0, 0], [0, 3.95, 0], [0, 0, 3.89]], "born_charges_e": [{"site": "Pb", "mean": 3.34, "tensor": [[3.57, 0, 0], [0, 3.64, 0.02], [0, -0.05, 2.82]]}, {"site": "Ga", "mean": 3.13, "tensor": [[3.13, 0, 0], [0, 2.86, 0.02], [0, -0.06, 3.39]]}, {"site": "Sb", "mean": 4.44, "tensor": [[4.49, 0, 0], [0, 4.49, 0], [0, 0, 4.35]]}, {"site": "Si", "mean": 3.13, "tensor": [[2.86, -0.18, 0], [0.18, 2.86, 0], [0, 0, 3.65]]}, {"site": "O1", "mean": -2.2, "tensor": [[-2.04, 0.14, 0], [-0.14, -2.04, 0], [0, 0, -2.52]]}, {"site": "O2", "mean": -2.13, "tensor": [[-1.97, 0.27, 0.59], [0.17, -2.23, 0.25], [0.62, 0.17, -2.2]]}, {"site": "O3", "mean": -2.15, "tensor": [[-2.62, 0.21, -0.12], [0.05, -1.83, -0.21], [-0.11, -0.2, -2.0]]}], "infrared_active_frequencies_cm-1": [-13, 42, 62, 86, 92, 94, 115, 135, 145, 153, 170, 219, 226, 237, 253, 259, 300, 311, 322, 425, 435, 480, 507, 511, 527, 564, 573, 657, 672, 717, 882, 894, 928, 958], "permittivity_that_each_adds": null, "other_optical_frequencies_cm-1": [71, 171, 197, 221, 323, 536, 577, 749, 897, 980], "highest_polar_longitudinal_frequency_cm-1": 1006}, "structure": {"cell": {"a": 8.362, "c": 5.095}, "sites": [["Pb", "3e", 0.4248, 0, 0], ["Ga", "3f", 0.7469, 0, 0.5], ["Sb", "1a", 0, 0, 0], ["Si", "2d", "1/3", "2/3", 0.4724], ["O", "2d", "1/3", "2/3", 0.7867], ["O", "6g", 0.0938, 0.2198, 0.7706], ["O", "6g", 0.173, 0.7013, 0.3426]], "relaxed_in": "r²SCAN", "starting_structure": "a calculated one from the Materials Cloud three-dimensional crystals database, as copied in the data set Massive Atomic Diversity"}, "ground_state": {"method": "r²SCAN", "program": "dft", "energy_above_hull_meV_per_atom": 0, "magnetic_order": "none"}, "notes_on_the_results": {"notes": ["The static permittivity is too unsure to count as a result. A polar vibration, at 13i cm⁻¹, is too near zero to tell whether the crystal would distort, since for such a vibration a real frequency under 20 cm⁻¹ can't be told from an imaginary one. From the electrons and the real vibrations alone, the static permittivity would be 16.2 in the plane of a and b and 18.0 along c, with a mean of 16.8. That leaves out a polar vibration that came out imaginary or at zero, so a real crystal's value may be far higher for a field along that vibration's dipole.", "The lowest optical vibration's kinetic energy is 77% Pb and 15% O, and the highest one's 60% O and 40% Si."]}, "run_times": {"this_property": ["r²SCAN DFPT Γ-point phonons, permittivity and Born charges with their ground state (23 atoms, 36 k-points, further k-points of its own for the field's response): 59 s on 16 vCPUs (AMD EPYC)."]}}